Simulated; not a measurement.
{"formula": "AgNb2PS10", "space_group": "C2/c", "property": "spin–orbit splittings at the band edges", "method": {"name": "r²SCAN with spin–orbit coupling", "program": "dft", "known_error": "In our tests on 11 semiconductors with no atom heavier than tellurium, r²SCAN's split-off energies were typically 5% under the measured ones (in Carrier and Wei, arXiv:cond-mat/0403409), while its gaps are usually too narrow, and its spin splittings have had only one test against measurement (Sakano et al., arXiv:1205.3005)."}, "notes": ["The bands, and so the gap, were made self-consistent with spin–orbit coupling, with no atom moved.", "The crystal has an inversion, which with time reversal keeps every level twofold, so no band's spins are split.", "Coordinates of k are in the reciprocal axes of the conventional cell.", "The remaining notes are on the crystal's structure and ground state.", "r²SCAN+rVV10 puts Cu's and Ag's filled d levels too high, so such a compound's gap is typically 0.6 to 1.1 eV too narrow, and can close."], "values": {"r²SCAN_gap_without_the_coupling_eV": 1.56, "r²SCAN_gap_with_the_coupling_eV": 1.56, "valence_top_at": "zone-boundary point k = (0.5, 0.5, 0)", "conduction_bottom_at": "near k = (0.06, 0.52, 0)", "valence_spin_splitting_meV": 0, "valence_spin_splitting_coefficient_α_eV_Å": 0, "conduction_spin_splitting_meV": 0, "conduction_spin_splitting_coefficient_α_eV_Å": 0}, "structure": {"cell": {"a": 24.162, "b": 7.727, "c": 12.95, "beta": 95.42}, "sites": [["Ag", "8f", 0.055, 0.0227, 0.0871], ["Nb", "8f", 0.1375, 0.4348, 0.2127], ["Nb", "8f", 0.1397, 0.4443, 0.5045], ["P", "8f", 0.0966, 0.109, 0.3605], ["S", "8f", 0.0418, 0.0842, 0.8748], ["S", "8f", 0.0626, 0.3836, 0.0646], ["S", "8f", 0.0647, 0.3572, 0.3483], ["S", "8f", 0.0656, 0.3709, 0.6262], ["S", "8f", 0.1364, 0.0913, 0.2268], ["S", "8f", 0.1522, 0.1144, 0.4895], ["S", "8f", 0.156, 0.344, 0.8586], ["S", "8f", 0.2106, 0.3582, 0.0987], ["S", "8f", 0.2105, 0.452, 0.3709], ["S", "8f", 0.2141, 0.3914, 0.6447]], "relaxed_in": "r²SCAN+rVV10", "starting_structure": "a calculated one from the Materials Project"}, "ground_state": {"method": "r²SCAN+rVV10", "program": "dft", "energy_above_hull_meV_per_atom": 0, "magnetic_order": "none"}, "notes_on_the_results": {"notes": ["Without the coupling, neither edge is a threefold level that lies clear of the other bands, so no split-off energy is given."]}, "run_times": {"this_property": ["r²SCAN single point, 2 runs (56 atoms): 13 s (10 k-points) and 27 s (36 k-points) on 16 vCPUs (AMD EPYC).", "r²SCAN single point with band energies, 2 runs (56 atoms, 10 k-points): 21 s (bands at 7 k-points) and 26 s (bands at 19 k-points) on 16 vCPUs (AMD EPYC).", "r²SCAN+SOC single point with band energies (56 atoms, 10 k-points, with a search for the band edges over many further k-points): 85 s on 16 vCPUs (AMD EPYC).", "Together these used 46 vCPU-minutes."]}}